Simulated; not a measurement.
{"formula": "NbRhPt4", "space_group": "C2/m", "property": "relaxed structure and formation energy", "method": {"name": "r²SCAN", "program": "our DFT code", "known_error": "On alloys and other crystals with few anions or none in our tests, it missed measured formation enthalpies by 0.05 eV per atom and volumes by 1.5% on average. Its competing phases and elements may have used any of our builds. Put on one zero, their energies agreed within 0.13 meV per atom in nine of ten, but about one magnetic run in fifty ended in another state."}, "notes": ["A learned potential took the relaxation's first steps, and DFT finished it. No distortion of lower symmetry was looked for, except any that an order of spins or orbitals brings, so the crystal may be unstable against one.", "The values with spin–orbit coupling rest on a further run, with no atom moved. All the others leave it out. In our tests on six compounds, our DFT code and VASP differed by 0.01 eV per atom on average in the coupling's effect on the formation energy.", "The hull is built from a list of measured and predicted phases of these elements, in the same method. Most of those were relaxed by a learned potential and then loosely by DFT, which in a few left the potential's cell as it was.", "In our tests the cohesive energies of 22 transition metals missed by 0.4 eV per atom on average, and a compound carries its elements' errors in proportion.", "The states at the Fermi level are averaged over about 0.1 eV.", "A label such as Pt1 counts that element's sites, in the structure's order.", "The formation energy is relative to bcc Nb, fcc Rh and fcc Pt."], "structure": {"cell": {"a": 4.833, "b": 8.389, "c": 4.807, "beta": 109.92}, "sites": [["Nb", "2a", 0, 0, 0], ["Rh", "2d", 0, 0.5, 0.5], ["Pt", "4g", 0, 0.3359, 0], ["Pt", "4h", 0, 0.1648, 0.5]], "relaxed_in": "r²SCAN", "before_relaxation": {"source": "a calculated one from the Alexandria database", "space_group": "C2/m", "cell": {"a": 4.881, "b": 8.442, "c": 4.852, "beta": 110.06}, "sites": [["Nb", "2a", 0, 0, 0], ["Rh", "2d", 0, 0.5, 0.5], ["Pt", "4g", 0, 0.3357, 0], ["Pt", "4h", 0, 0.1652, 0.5]]}}, "values": {"formation_energy_eV_per_atom": -0.488, "energy_above_hull_meV_per_atom": 45, "cohesive_energy_eV_per_atom": 6.25, "band_gap_eV": 0.0, "states_at_fermi_level_per_eV_per_atom": 0.85, "unenhanced_sommerfeld_coefficient_mJ_per_K2_per_mol_of_atoms": 2.01, "density_g_per_cm3": 17.69, "volume_Å3_per_atom": 15.27, "magnetic_order": "none", "formation_energy_with_spin_orbit_eV_per_atom": -0.475, "band_gap_with_spin_orbit_eV": 0.0, "states_at_fermi_level_with_spin_orbit_per_eV_per_atom": 0.82, "dimensions_of_bonding": 3, "is_polar": false, "nearest_neighbours_Å": {"Pt–Pt": 2.75, "Nb–Rh": 2.77}, "neighbours": {"Nb": "2 Rh at 2.77 Å and 10 Pt (4 at 2.77, 4 at 2.78 and 2 at 2.82 Å) [cuboctahedron]", "Rh": "2 Nb at 2.77 Å and 10 Pt (4 at 2.77, 4 at 2.78 and 2 at 2.81 Å) [cuboctahedron]", "Pt1": "7 Pt at 2.75 to 2.81 Å, 2 Rh at 2.77 Å and 3 Nb (2 at 2.78 and 1 at 2.82 Å) [cuboctahedron]", "Pt2": "7 Pt at 2.76 to 2.81 Å, 2 Nb at 2.77 Å and 3 Rh (2 at 2.78 and 1 at 2.81 Å) [cuboctahedron]"}, "lowest_mixture_of_other_formulas": [{"formula": "NbRh2Pt6", "space_group": "P4_2/mnm", "share_of_atoms": 0.45, "formation_energy_eV_per_atom": -0.405, "structure_is_from": "Alexandria"}, {"formula": "NbPt3", "space_group": "Pmmn", "share_of_atoms": 0.4, "formation_energy_eV_per_atom": -0.724, "structure_is_from": "the Materials Project"}, {"formula": "NbRh4Pt4", "space_group": "I4/mmm", "share_of_atoms": 0.15, "formation_energy_eV_per_atom": -0.368, "structure_is_by_analogy": true}], "energy_above_that_mixture_meV_per_atom": 39}, "notes_on_the_results": {"notes": ["The crystal lies 45 meV per atom above another structure of this formula, one built by analogy with a form of Ta₄NbRh, in space group Cmmm. That structure has a formation energy of −0.533 eV per atom and 15.3 Å³ per atom, and is listed with 6 atoms in its primitive cell. On its own mesh of k-points, that structure's gap is zero in r²SCAN.", "No lower state came from starting with parallel or opposed spins."]}, "run_times": {"relaxation_and_ground_state": ["The learned potential PET-MAD, first guess at the structure, which DFT may not use (6 atoms): 11 s on 4 vCPUs (Intel Xeon).", "Our DFT code, r²SCAN single point, 17 runs (6 atoms): from 15 s to 37 s (both of those: 360 k-points, spin-polarised, light settings) on 4 vCPUs, summing to 6.8 min.", "Our DFT code, r²SCAN single point, 5 runs (12 atoms, spin-polarised, light settings): from 6 s (180 k-points) to 19 s (210 k-points) on 16 vCPUs, summing to 58 s.", "Our DFT code, r²SCAN relaxation, 2 runs (6 atoms): 9 s (8×8×8 k-mesh, 6 steps) and 16 s (10×10×10 k-mesh, 4 steps) on 16 vCPUs.", "Our DFT code, r²SCAN single point with band energies (6 atoms, 8×8×8 k-mesh, bands at 654 k-points): 9 s on 16 vCPUs (AMD EPYC).", "Our DFT code, r²SCAN single point with density of states (6 atoms, 6×6×6 k-mesh, 12×12×12 k-mesh for the density of states): 6 s on 16 vCPUs (AMD EPYC).", "Our DFT code, r²SCAN+SOC single point with density of states (6 atoms, 6×6×6 k-mesh, 12×12×12 k-mesh for the density of states): 23 s on 16 vCPUs (AMD EPYC).", "Together these used 60 vCPU-minutes."]}}